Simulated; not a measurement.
{"formula": "SrNi2Fe(PO4)3", "space_group": "Imma", "property": "infrared spectrum", "method": {"name": "r²SCAN+U (U = 2.4 eV on Ni and 2.5 eV on Fe), from the harmonic vibrations at Γ and the Born charges, with those charges from Berry phases, and with the electronic permittivity in PBEsol+U (U = 3.5 eV on Fe and 6.2 eV on Ni)", "program": "dft", "known_error": "In our tests of r²SCAN on 200 measured infrared and Raman lines of 41 crystals, half of the frequencies were within 1.6% and nine in ten within 7%, soft ones worst, but no intensity was compared with a measurement; none of those tests was on a magnet."}, "notes": ["By symmetry, the optical modes are 14Ag + 12B1g + 13B2g + 15B3g, seen in Raman spectra alone; 17B1u + 14B2u + 15B3u, seen in infrared spectra alone; and 11Au, seen in neither.", "Only a few kinds of bond are examined in naming a mode's motion, so it may also stretch others.", "The lines are at their harmonic, transverse frequencies. Stability away from Γ wasn't calculated. Intensities are areas, averaged over directions and for a mole of the formula as it's written. A relative one has the largest as 100, and is null where symmetry forbids the line. Brackets give the direction of the field that is absorbed. Only the main shares of the kinetic energy are given.", "The remaining notes are on the crystal's structure and ground state.", "In our tests on oxides, the gap in r²SCAN with a U missed measured ones by 0.5 eV on average, and was about as often too wide as too narrow.", "r²SCAN+U can choose the wrong magnetic order, or give one to a crystal that really has none."], "caution": "Some of these results are doubtful; see the notes after them.", "values": {"infrared_active_lines": 46, "strongest_line_cm-1": 875, "its_intensity_km_per_mol": 2187, "total_intensity_km_per_mol": 14155, "highest_polar_longitudinal_frequency_cm-1": 1173, "lines": [{"frequency_cm-1": 87, "symmetry": "B3g", "relative_intensity": null, "raman_active": true, "kinetic_energy": "Sr 88%"}, {"frequency_cm-1": 95, "symmetry": "B1g", "relative_intensity": null, "raman_active": true, "kinetic_energy": "O 42%, Ni 39%, P 20%", "motion": "shifts PO₄ groups"}, {"frequency_cm-1": 103, "symmetry": "B2g", "relative_intensity": null, "raman_active": true, "kinetic_energy": "Sr 73%"}, {"frequency_cm-1": 106, "symmetry": "B3u (∥ a)", "relative_intensity": 2, "raman_active": false, "kinetic_energy": "Sr 59%, Ni 23%"}, {"frequency_cm-1": 107, "symmetry": "B2u (∥ b)", "relative_intensity": 4, "raman_active": false, "kinetic_energy": "Sr 81%"}, {"frequency_cm-1": 111, "symmetry": "Ag", "relative_intensity": null, "raman_active": true, "kinetic_energy": "Sr 74%, O 16%"}, {"frequency_cm-1": 129, "symmetry": "B3g", "relative_intensity": null, "raman_active": true, "kinetic_energy": "Ni 54%, O 33%"}, {"frequency_cm-1": 134, "symmetry": "B1u (∥ c)", "relative_intensity": 2, "raman_active": false, "kinetic_energy": "Sr 65%"}, {"frequency_cm-1": 135, "symmetry": "B3u (∥ a)", "relative_intensity": 0, "raman_active": false, "kinetic_energy": "Ni 48%, Sr 23%, O 22%"}, {"frequency_cm-1": 141, "symmetry": "B2g", "relative_intensity": null, "raman_active": true, "kinetic_energy": "O 40%, Sr 25%, Ni 19%"}, {"frequency_cm-1": 149, "symmetry": "B1u (∥ c)", "relative_intensity": 0, "raman_active": false, "kinetic_energy": "O 39%, Ni 29%, Fe 20%"}, {"frequency_cm-1": 150, "symmetry": "B1g", "relative_intensity": null, "raman_active": true, "kinetic_energy": "O 53%, Ni 37%"}, {"frequency_cm-1": 153, "symmetry": "Au", "relative_intensity": null, "raman_active": false, "kinetic_energy": "O 46%, Ni 41%"}, {"frequency_cm-1": 159, "symmetry": "B3g", "relative_intensity": null, "raman_active": true, "kinetic_energy": "Ni 50%, O 34%"}, {"frequency_cm-1": 165, "symmetry": "B1u (∥ c)", "relative_intensity": 0, "raman_active": false, "kinetic_energy": "Fe 34%, Ni 29%, O 24%"}, {"frequency_cm-1": 175, "symmetry": "B2u (∥ b)", "relative_intensity": 3, "raman_active": false, "kinetic_energy": "Fe 64%, O 16%"}, {"frequency_cm-1": 177, "symmetry": "B3u (∥ a)", "relative_intensity": 0, "raman_active": false, "kinetic_energy": "O 38%, P 27%, Ni 24%", "motion": "shifts PO₄ groups"}, {"frequency_cm-1": 183, "symmetry": "B2u (∥ b)", "relative_intensity": 0, "raman_active": false, "kinetic_energy": "O 52%, Fe 44%"}, {"frequency_cm-1": 189, "symmetry": "B1g", "relative_intensity": null, "raman_active": true, "kinetic_energy": "Ni 57%, O 36%"}, {"frequency_cm-1": 197, "symmetry": "Ag", "relative_intensity": null, "raman_active": true, "kinetic_energy": "O 52%, P 20%, Ni 19%", "motion": "shifts PO₄ groups"}, {"frequency_cm-1": 200, "symmetry": "B3g", "relative_intensity": null, "raman_active": true, "kinetic_energy": "O 61%, Ni 29%"}, {"frequency_cm-1": 205, "symmetry": "B1u (∥ c)", "relative_intensity": 4, "raman_active": false, "kinetic_energy": "Ni 35%, O 30%, Fe 26%"}, {"frequency_cm-1": 224, "symmetry": "Au", "relative_intensity": null, "raman_active": false, "kinetic_energy": "O 65%, Fe 17%"}, {"frequency_cm-1": 225, "symmetry": "B2g", "relative_intensity": null, "raman_active": true, "kinetic_energy": "O 82%", "motion": "turns PO₄ groups"}, {"frequency_cm-1": 226, "symmetry": "B3u (∥ a)", "relative_intensity": 11, "raman_active": false, "kinetic_energy": "O 72%", "motion": "turns PO₄ groups"}, {"frequency_cm-1": 226, "symmetry": "B1g", "relative_intensity": null, "raman_active": true, "kinetic_energy": "O 81%, Ni 16%", "motion": "turns PO₄ groups"}, {"frequency_cm-1": 232, "symmetry": "B3u (∥ a)", "relative_intensity": 10, "raman_active": false, "kinetic_energy": "O 58%, Fe 25%"}, {"frequency_cm-1": 236, "symmetry": "B1u (∥ c)", "relative_intensity": 1, "raman_active": false, "kinetic_energy": "O 43%, Fe 38%"}, {"frequency_cm-1": 238, "symmetry": "B3g", "relative_intensity": null, "raman_active": true, "kinetic_energy": "O 64%, Ni 21%"}, {"frequency_cm-1": 240, "symmetry": "Ag", "relative_intensity": null, "raman_active": true, "kinetic_energy": "O 53%, P 22%, Sr 16%", "motion": "shifts PO₄ groups"}, {"frequency_cm-1": 241, "symmetry": "B3u (∥ a)", "relative_intensity": 0, "raman_active": false, "kinetic_energy": "O 75%"}, {"frequency_cm-1": 242, "symmetry": "B2g", "relative_intensity": null, "raman_active": true, "kinetic_energy": "O 93%", "motion": "turns PO₄ groups"}, {"frequency_cm-1": 245, "symmetry": "B1u (∥ c)", "relative_intensity": 15, "raman_active": false, "kinetic_energy": "O 48%, P 16%, Ni 16%"}, {"frequency_cm-1": 250, "symmetry": "Au", "relative_intensity": null, "raman_active": false, "kinetic_energy": "O 85%", "motion": "turns PO₄ groups"}, {"frequency_cm-1": 257, "symmetry": "B1g", "relative_intensity": null, "raman_active": true, "kinetic_energy": "O 55%, Ni 29%, P 16%", "motion": "stretches Ni–O"}, {"frequency_cm-1": 257, "symmetry": "B2u (∥ b)", "relative_intensity": 6, "raman_active": false, "kinetic_energy": "O 74%", "motion": "turns PO₄ groups"}, {"frequency_cm-1": 264, "symmetry": "Ag", "relative_intensity": null, "raman_active": true, "kinetic_energy": "O 85%", "motion": "turns PO₄ groups"}, {"frequency_cm-1": 272, "symmetry": "B3g", "relative_intensity": null, "raman_active": true, "kinetic_energy": "O 66%, P 27%", "motion": "shifts PO₄ groups"}, {"frequency_cm-1": 273, "symmetry": "B1g", "relative_intensity": null, "raman_active": true, "kinetic_energy": "O 84%", "motion": "turns PO₄ groups"}, {"frequency_cm-1": 279, "symmetry": "B1u (∥ c)", "relative_intensity": 2, "raman_active": false, "kinetic_energy": "O 57%, Ni 25%"}, {"frequency_cm-1": 284, "symmetry": "B3g", "relative_intensity": null, "raman_active": true, "kinetic_energy": "O 62%, Ni 22%, P 16%", "motion": "stretches Ni–O"}, {"frequency_cm-1": 284, "symmetry": "B3u (∥ a)", "relative_intensity": 9, "raman_active": false, "kinetic_energy": "O 62%, Ni 28%", "motion": "stretches Ni–O"}, {"frequency_cm-1": 287, "symmetry": "B2g", "relative_intensity": null, "raman_active": true, "kinetic_energy": "O 73%, P 23%", "motion": "shifts PO₄ groups"}, {"frequency_cm-1": 288, "symmetry": "B2u (∥ b)", "relative_intensity": 4, "raman_active": false, "kinetic_energy": "O 64%, Fe 17%, P 15%", "motion": "shifts PO₄ groups"}, {"frequency_cm-1": 291, "symmetry": "Au", "relative_intensity": null, "raman_active": false, "kinetic_energy": "O 58%, Ni 35%"}, {"frequency_cm-1": 292, "symmetry": "B3g", "relative_intensity": null, "raman_active": true, "kinetic_energy": "O 79%", "motion": "turns PO₄ groups"}, {"frequency_cm-1": 293, "symmetry": "B1u (∥ c)", "relative_intensity": 12, "raman_active": false, "kinetic_energy": "O 46%, Ni 27%, Fe 20%", "motion": "stretches Ni–O"}, {"frequency_cm-1": 302, "symmetry": "Ag", "relative_intensity": null, "raman_active": true, "kinetic_energy": "Ni 54%, O 36%"}, {"frequency_cm-1": 304, "symmetry": "B2u (∥ b)", "relative_intensity": 13, "raman_active": false, "kinetic_energy": "O 59%, Fe 36%"}, {"frequency_cm-1": 308, "symmetry": "B3u (∥ a)", "relative_intensity": 0, "raman_active": false, "kinetic_energy": "O 58%, Ni 23%", "motion": "stretches Ni–O"}, {"frequency_cm-1": 312, "symmetry": "Au", "relative_intensity": null, "raman_active": false, "kinetic_energy": "Fe 65%, O 34%"}, {"frequency_cm-1": 319, "symmetry": "B2u (∥ b)", "relative_intensity": 16, "raman_active": false, "kinetic_energy": "O 47%, Ni 36%", "motion": "stretches Ni–O"}, {"frequency_cm-1": 325, "symmetry": "B2g", "relative_intensity": null, "raman_active": true, "kinetic_energy": "Ni 48%, O 47%"}, {"frequency_cm-1": 374, "symmetry": "B1g", "relative_intensity": null, "raman_active": true, "kinetic_energy": "O 82%", "motion": "turns PO₄ groups"}, {"frequency_cm-1": 383, "symmetry": "B2g", "relative_intensity": null, "raman_active": true, "kinetic_energy": "O 90%", "motion": "bends PO₄ groups"}, {"frequency_cm-1": 401, "symmetry": "B2u (∥ b)", "relative_intensity": 4, "raman_active": false, "kinetic_energy": "O 86%", "motion": "bends PO₄ groups"}, {"frequency_cm-1": 416, "symmetry": "B1u (∥ c)", "relative_intensity": 5, "raman_active": false, "kinetic_energy": "O 70%", "motion": "stretches Fe–O and Ni–O"}, {"frequency_cm-1": 425, "symmetry": "B3u (∥ a)", "relative_intensity": 32, "raman_active": false, "kinetic_energy": "O 70%, Fe 19%", "motion": "stretches Fe–O and Ni–O"}, {"frequency_cm-1": 433, "symmetry": "B3g", "relative_intensity": null, "raman_active": true, "kinetic_energy": "O 78%, P 20%", "motion": "turns PO₄ groups"}, {"frequency_cm-1": 436, "symmetry": "Au", "relative_intensity": null, "raman_active": false, "kinetic_energy": "O 94%", "motion": "bends PO₄ groups"}, {"frequency_cm-1": 443, "symmetry": "B1g", "relative_intensity": null, "raman_active": true, "kinetic_energy": "O 98%", "motion": "bends PO₄ groups"}, {"frequency_cm-1": 447, "symmetry": "Ag", "relative_intensity": null, "raman_active": true, "kinetic_energy": "O 98%", "motion": "bends PO₄ groups"}, {"frequency_cm-1": 462, "symmetry": "Au", "relative_intensity": null, "raman_active": false, "kinetic_energy": "O 95%", "motion": "bends PO₄ groups"}, {"frequency_cm-1": 463, "symmetry": "Ag", "relative_intensity": null, "raman_active": true, "kinetic_energy": "O 97%", "motion": "bends PO₄ groups"}, {"frequency_cm-1": 465, "symmetry": "B1u (∥ c)", "relative_intensity": 0, "raman_active": false, "kinetic_energy": "O 97%", "motion": "bends PO₄ groups"}, {"frequency_cm-1": 484, "symmetry": "B2u (∥ b)", "relative_intensity": 0, "raman_active": false, "kinetic_energy": "O 86%", "motion": "bends PO₄ groups"}, {"frequency_cm-1": 485, "symmetry": "Au", "relative_intensity": null, "raman_active": false, "kinetic_energy": "O 92%", "motion": "bends PO₄ groups"}, {"frequency_cm-1": 492, "symmetry": "Ag", "relative_intensity": null, "raman_active": true, "kinetic_energy": "O 96%", "motion": "bends PO₄ groups"}, {"frequency_cm-1": 495, "symmetry": "B2g", "relative_intensity": null, "raman_active": true, "kinetic_energy": "O 92%", "motion": "bends PO₄ groups"}, {"frequency_cm-1": 513, "symmetry": "B1g", "relative_intensity": null, "raman_active": true, "kinetic_energy": "O 77%, P 23%", "motion": "bends PO₄ groups"}, {"frequency_cm-1": 521, "symmetry": "B1u (∥ c)", "relative_intensity": 20, "raman_active": false, "kinetic_energy": "O 76%, P 21%", "motion": "bends PO₄ groups"}, {"frequency_cm-1": 532, "symmetry": "B3u (∥ a)", "relative_intensity": 10, "raman_active": false, "kinetic_energy": "O 68%, P 30%", "motion": "bends PO₄ groups"}, {"frequency_cm-1": 538, "symmetry": "B2g", "relative_intensity": null, "raman_active": true, "kinetic_energy": "O 69%, P 29%", "motion": "bends PO₄ groups"}, {"frequency_cm-1": 557, "symmetry": "B1g", "relative_intensity": null, "raman_active": true, "kinetic_energy": "O 75%, P 24%", "motion": "bends PO₄ groups"}, {"frequency_cm-1": 557, "symmetry": "B3g", "relative_intensity": null, "raman_active": true, "kinetic_energy": "O 84%, P 16%", "motion": "bends PO₄ groups"}, {"frequency_cm-1": 562, "symmetry": "B3u (∥ a)", "relative_intensity": 1, "raman_active": false, "kinetic_energy": "O 83%", "motion": "bends PO₄ groups"}, {"frequency_cm-1": 576, "symmetry": "B1u (∥ c)", "relative_intensity": 2, "raman_active": false, "kinetic_energy": "O 71%, P 26%", "motion": "bends PO₄ groups"}, {"frequency_cm-1": 579, "symmetry": "B3g", "relative_intensity": null, "raman_active": true, "kinetic_energy": "O 79%, P 20%", "motion": "bends PO₄ groups"}, {"frequency_cm-1": 581, "symmetry": "B3u (∥ a)", "relative_intensity": 0, "raman_active": false, "kinetic_energy": "O 73%, P 21%", "motion": "bends PO₄ groups"}, {"frequency_cm-1": 590, "symmetry": "B3g", "relative_intensity": null, "raman_active": true, "kinetic_energy": "O 80%, P 19%", "motion": "bends PO₄ groups"}, {"frequency_cm-1": 597, "symmetry": "B2u (∥ b)", "relative_intensity": 22, "raman_active": false, "kinetic_energy": "O 77%, P 21%", "motion": "bends PO₄ groups"}, {"frequency_cm-1": 617, "symmetry": "Ag", "relative_intensity": null, "raman_active": true, "kinetic_energy": "O 71%, P 28%", "motion": "bends PO₄ groups"}, {"frequency_cm-1": 619, "symmetry": "B1u (∥ c)", "relative_intensity": 9, "raman_active": false, "kinetic_energy": "O 73%, P 24%", "motion": "bends PO₄ groups"}, {"frequency_cm-1": 640, "symmetry": "B2g", "relative_intensity": null, "raman_active": true, "kinetic_energy": "O 83%, P 16%", "motion": "bends PO₄ groups"}, {"frequency_cm-1": 650, "symmetry": "B2u (∥ b)", "relative_intensity": 11, "raman_active": false, "kinetic_energy": "O 81%, P 15%", "motion": "bends PO₄ groups"}, {"frequency_cm-1": 650, "symmetry": "Ag", "relative_intensity": null, "raman_active": true, "kinetic_energy": "O 77%, P 23%", "motion": "bends PO₄ groups"}, {"frequency_cm-1": 662, "symmetry": "Au", "relative_intensity": null, "raman_active": false, "kinetic_energy": "O 71%, P 23%", "motion": "bends PO₄ groups"}, {"frequency_cm-1": 865, "symmetry": "B1g", "relative_intensity": null, "raman_active": true, "kinetic_energy": "O 61%, P 39%", "motion": "stretches P–O antisymmetrically"}, {"frequency_cm-1": 875, "symmetry": "B3u (∥ a)", "relative_intensity": 100, "raman_active": false, "kinetic_energy": "O 58%, P 42%", "motion": "stretches P–O antisymmetrically"}, {"frequency_cm-1": 885, "symmetry": "B1u (∥ c)", "relative_intensity": 29, "raman_active": false, "kinetic_energy": "O 62%, P 38%", "motion": "stretches P–O antisymmetrically"}, {"frequency_cm-1": 924, "symmetry": "B2g", "relative_intensity": null, "raman_active": true, "kinetic_energy": "O 92%", "motion": "stretches P–O"}, {"frequency_cm-1": 928, "symmetry": "Au", "relative_intensity": null, "raman_active": false, "kinetic_energy": "O 91%", "motion": "stretches P–O"}, {"frequency_cm-1": 931, "symmetry": "B2u (∥ b)", "relative_intensity": 15, "raman_active": false, "kinetic_energy": "O 93%", "motion": "stretches P–O"}, {"frequency_cm-1": 948, "symmetry": "Ag", "relative_intensity": null, "raman_active": true, "kinetic_energy": "O 98%", "motion": "stretches P–O symmetrically"}, {"frequency_cm-1": 952, "symmetry": "B3g", "relative_intensity": null, "raman_active": true, "kinetic_energy": "O 63%, P 37%", "motion": "stretches P–O antisymmetrically"}, {"frequency_cm-1": 962, "symmetry": "B1u (∥ c)", "relative_intensity": 6, "raman_active": false, "kinetic_energy": "O 96%", "motion": "stretches P–O symmetrically"}, {"frequency_cm-1": 973, "symmetry": "Ag", "relative_intensity": null, "raman_active": true, "kinetic_energy": "O 98%", "motion": "stretches P–O symmetrically"}, {"frequency_cm-1": 977, "symmetry": "B3u (∥ a)", "relative_intensity": 44, "raman_active": false, "kinetic_energy": "O 59%, P 41%", "motion": "stretches P–O antisymmetrically"}, {"frequency_cm-1": 997, "symmetry": "B2g", "relative_intensity": null, "raman_active": true, "kinetic_energy": "O 65%, P 35%", "motion": "stretches P–O antisymmetrically"}, {"frequency_cm-1": 1025, "symmetry": "Au", "relative_intensity": null, "raman_active": false, "kinetic_energy": "O 70%, P 30%", "motion": "stretches P–O antisymmetrically"}, {"frequency_cm-1": 1039, "symmetry": "Ag", "relative_intensity": null, "raman_active": true, "kinetic_energy": "O 61%, P 39%", "motion": "stretches P–O antisymmetrically"}, {"frequency_cm-1": 1046, "symmetry": "B1u (∥ c)", "relative_intensity": 40, "raman_active": false, "kinetic_energy": "O 61%, P 38%", "motion": "stretches P–O antisymmetrically"}, {"frequency_cm-1": 1049, "symmetry": "B2u (∥ b)", "relative_intensity": 95, "raman_active": false, "kinetic_energy": "O 66%, P 34%", "motion": "stretches P–O antisymmetrically"}, {"frequency_cm-1": 1070, "symmetry": "B2u (∥ b)", "relative_intensity": 13, "raman_active": false, "kinetic_energy": "O 56%, P 44%", "motion": "stretches P–O antisymmetrically"}, {"frequency_cm-1": 1084, "symmetry": "B1g", "relative_intensity": null, "raman_active": true, "kinetic_energy": "O 57%, P 43%", "motion": "stretches P–O antisymmetrically"}, {"frequency_cm-1": 1092, "symmetry": "Ag", "relative_intensity": null, "raman_active": true, "kinetic_energy": "O 63%, P 36%", "motion": "stretches P–O antisymmetrically"}, {"frequency_cm-1": 1094, "symmetry": "B3g", "relative_intensity": null, "raman_active": true, "kinetic_energy": "O 55%, P 45%", "motion": "stretches P–O antisymmetrically"}, {"frequency_cm-1": 1097, "symmetry": "B2g", "relative_intensity": null, "raman_active": true, "kinetic_energy": "O 62%, P 38%", "motion": "stretches P–O antisymmetrically"}, {"frequency_cm-1": 1107, "symmetry": "B3u (∥ a)", "relative_intensity": 6, "raman_active": false, "kinetic_energy": "O 55%, P 45%", "motion": "stretches P–O antisymmetrically"}, {"frequency_cm-1": 1109, "symmetry": "B1u (∥ c)", "relative_intensity": 66, "raman_active": false, "kinetic_energy": "O 57%, P 43%", "motion": "stretches P–O antisymmetrically"}, {"frequency_cm-1": 1114, "symmetry": "B3g", "relative_intensity": null, "raman_active": true, "kinetic_energy": "O 59%, P 41%", "motion": "stretches P–O antisymmetrically"}]}, "structure": {"cell": {"a": 10.401, "b": 13.163, "c": 6.519}, "sites": [["Sr", "4e", 0, 0.25, 0.4086], ["Ni", "8g", 0.25, 0.6335, 0.25], ["Fe", "4a", 0, 0, 0], ["P", "4e", 0, 0.25, 0.9135], ["P", "8g", 0.25, 0.0714, 0.25], ["O", "8h", 0, 0.1558, 0.0505], ["O", "8i", 0.118, 0.25, 0.7682], ["O", "16j", 0.1383, 0.0066, 0.7935], ["O", "16j", 0.2112, 0.1356, 0.4339]], "relaxed_in": "r²SCAN+U (U = 2.4 eV on Ni and 2.5 eV on Fe)", "starting_structure": "a calculated one from the Materials Project"}, "ground_state": {"method": "r²SCAN+U", "program": "dft", "energy_above_hull_meV_per_atom": 0, "magnetic_order": "antiferromagnetic"}, "notes_on_the_results": {"notes": ["HSE06 gave no electronic permittivity. One of its runs stopped before its end. So PBEsol stood in for HSE06, with a U of 3.5 eV on Fe and 6.2 eV on Ni. In our tests PBEsol+U's value was 8 to 34% above HSE06's in seven magnets, and 81% in one with a narrow gap, so it doesn't compare well with another crystal's in HSE06.", "The second strongest line, at 1049 cm⁻¹, is 95% as strong as the strongest, so a small error could make them change places.", "The Born charges, as means over directions and each element's atoms, are 2.57 for Sr, 2.19 for Ni, 4.00 for Fe, 3.69 for P and −1.84 for O. A line's dipole needn't follow from the mean Born charges, since their principal values run from 3.40 to 4.94 for Fe and from −3.15 to −1.01 for O."]}, "run_times": {"this_property": ["r²SCAN+U finite-difference Γ-point phonons with their ground state (76 atoms, 16 k-points, spin-polarised): 2.9 h on 16 vCPUs (AMD EPYC).", "r²SCAN+U single point with Berry-phase polarisation, 35 runs (76 atoms, 45 k-points, spin-polarised): 7.2 to 20 min each on 32 vCPUs (AMD EPYC), summing to 8.8 h.", "HSE06 single point (76 atoms, 8 k-points, spin-polarised): 3.9 min on 16 vCPUs (AMD EPYC).", "HSE06 DFPT permittivity and Born charges with their ground state, unfinished (76 atoms, 8 k-points, spin-polarised): 10 h on 32 vCPUs (AMD EPYC).", "PBEsol+U single point, 2 runs (76 atoms, spin-polarised): 38 s (12 k-points) and 40 s (54 k-points) on 16 vCPUs (AMD EPYC).", "PBEsol+U single point with band energies, 2 runs (76 atoms, 54 k-points, spin-polarised): 73 s (bands at 21 k-points) and 78 s (bands at 40 k-points) on 16 vCPUs (AMD EPYC).", "PBEsol+U DFPT permittivity and Born charges with their ground state (76 atoms, 16 k-points, 16-point k-mesh for the field's response in a reduced basis, spin-polarised): 19 min on 32 vCPUs (AMD EPYC).", "Together these used 661 vCPU-hours."]}}